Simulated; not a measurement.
{"fragment": "RhF6", "formula": "RhF6", "covered_by": "C2H5*, 5 in the cell, or 5.0 a nm²", "face": "Rh(111)", "about": "Part of a network of reactions for the thermal atomic layer deposition of Rh on itself. The slab was cut from the crystal at rev-vdW-DF2's lattice (a = 3.811 Å), and is 6.6 Å thick, with its lowest 50% of atoms held. In rev-vdW-DF2's tests of this slab with Cl, CO and an adatom, a finer k-mesh than the energies' moved an energy of adsorption by up to 0.01 eV (0.6%), a wider cell (where the site was the same) by 0.04 eV (2.1%), and more held layers by 0.06 eV (3.0%), where the percentages are of those energies' mean size. The clean slab has no moment in rev-vdW-DF2, but r²SCAN+rVV10 has a magnetic state that is 3 meV an atom lower, which isn't used.", "method": "Plane-wave PAW DFT in our DFT code. rev-vdW-DF2 made the structures and vibrations, from starts that learned potentials proposed, and r²SCAN+rVV10, optB88-vdW and RPBE are single points on those structures. optB88-vdW is close kin to rev-vdW-DF2, so their agreement shows little. RPBE has no dispersion, so it binds large fragments too weakly, to the slab and to each other. A star marks what is adsorbed. Energies are electronic, with no zero-point energy unless they say so. PET-MAD ran with D3 dispersion. The slab is Rh64, with its lowest 32 atoms held, in a cell of 1.01 nm² by 25 Å, with a dipole correction. Its k-mesh is 2×2 shifted for structures and 3×3 shifted for energies, which are extrapolated from a Gaussian smearing of 0.2 eV. Each energy had a search for lower electronic states. rev-vdW-DF2's also tested for a magnet, and the other methods have spin only where it found one. In a bond or a structure the slab's atoms are marked (s) and the layer's (l), and z is from the slab's highest atom under the layer alone. Atoms count as bonded within 1.22 times the sum of their covalent radii plus 0.1 Å, and hollows of different stacking aren't told apart. Wavenumbers are with the slab held still, so by the reduced mass the stretch of a bond to one of its atoms is too low, by up to about half where that atom is much the lighter. The layer is held still too, so the stretch of a heavy atom's bond to one of its light atoms can be several times too low. The layer's copies are spectators, and whatever the equation names is added to them. Every structure has that same count, which stay whole on the slab but are arranged anew, and its energy is taken against the layer alone, as its own search arranged it, which needn't be the lowest way. What is added can squeeze the spectators into the rest of a small cell, which can cost more than on a wide face at this coverage. Only a metal atom that is added, bare or in a complex, may bond to spectators, and not if one of its ligands is their like. Any other bond to one counts as another species, and so as another step. Whether such a layer would form, or last at a process's temperature, isn't tested here.", "the_layer_alone_in_rev-vdW-DF2": {"copies_by_their_bonds": {"C to 1 Rh": 5}}, "known_errors": ["Against 9 binding energies of H, O and small molecules on Ru, Rh and Ir, derived from measurements, the mean absolute error was 0.33 eV (29% of the mean size) in rev-vdW-DF2, 0.49 (43%) in r²SCAN+rVV10, 0.33 (29%) in optB88-vdW and 0.29 (25%) in RPBE. In rev-vdW-DF2, all of them were too strong. RPBE's error is mostly that of NH₃ and two alkanes, which it binds too weakly or not at all. In rev-vdW-DF2, 7 differences between them of over 0.2 eV (0.61 on average) were 25% off, and 100% had the right sign. So rev-vdW-DF2 missed our pass mark (0.2 eV and 25%, with differences under 50% off and 85% right in sign). Trends between faces are barely tested. No measured case had a halogen, a precursor or a large ligand, or was on Mo or a compound.", "In all 26 whole reactions that were checked against tabulated enthalpies (of metal halides, carbonyls and RuO₄), all four methods put the way from the gaseous precursor to the film too far uphill, by a mean 1.6 to 1.9 eV a molecule (47% to 57% of the mean size). Their spread doesn't show this error, and how it's shared among the steps is unknown.", "That check is of clean faces. Among spectators only two values were checked, water's binding among O on Ru and CO's barrier to burning among O on Rh (with 0.44 of a layer, against the measured 0.5), and the mean absolute error was 0.18 eV (20% of the mean size) in rev-vdW-DF2, 0.33 (37%) in r²SCAN+rVV10, 0.18 (21%) in optB88-vdW and 0.27 (30%) in RPBE. These are too few for a pass.", "A lower arrangement may exist. A fragment that is no step's reactant has seldom had such a start.", "Of 161 random states and tops on covered faces, a search twice as long from another seed found one lower by over 0.1 eV for 29 (18%), by 1.12 eV at most, and only a higher one for 25. It found one for 1 of the 2 that had none.", "In 14 random cases with no spin in the narrower cells, VASP's r²SCAN+rVV10 gave the saddles' heights over their two ends within 0.008 eV of this program's on average (1.0% of their mean size), and 0.04 eV at worst."], "search": "The learned potential PET-MAD relaxed 56 starts, and then 32 changes to the lowest. The starts brought the free molecule down onto the layer or into a hole in it, or took its poses from the clean face, so a lower form may lie behind a barrier. Another learned potential relaxed the lowest again. DFT relaxed 5 of the proposed structures.", "reaction": "RhF6(g) → RhF6*", "its_energy_eV": {"covered": {"rev-vdW-DF2": -4.64, "r²SCAN+rVV10": -5.6, "optB88-vdW": -4.72, "RPBE": -2.27, "range": "3.33 eV, 77% of their mean size (0.96 eV without RPBE)", "signs": "agree"}, "clean": {"rev-vdW-DF2": -4.08, "r²SCAN+rVV10": -4.72, "optB88-vdW": -4.31, "RPBE": -3.06}}, "rise_from_the_clean_face_eV": {"rev-vdW-DF2": -0.56, "r²SCAN+rVV10": -0.87, "optB88-vdW": -0.41, "RPBE": 0.79, "range": "1.66 eV, 252% of their mean size (0.46 eV without RPBE)", "signs": "differ, but only by RPBE's"}, "in_rev-vdW-DF2": {"bonded": "F to 1 Rh (×3)", "bonded_on_the_clean_face": "F to 1 Rh (×3)", "bonds_to_the_slab_Å": {"F2–Rh(s)": [2.08], "F5–Rh(s)": [2.14], "F7–Rh(s)": [2.1]}, "own_bonds_Å": {"Rh1–F2": 2.0, "Rh1–F3": 1.9, "Rh1–F4": 1.91, "Rh1–F5": 2.03, "Rh1–F6": 1.9, "Rh1–F7": 1.99}, "bader_charge_e": -1.76, "bader_charges_e": {"Rh1": 1.77, "F2": -0.61, "F3": -0.55, "F4": -0.57, "F5": -0.63, "F6": -0.56, "F7": -0.61}, "work_function_eV": {"the_layer_alone": 4.33, "with_it": 6.3}, "moment_of_the_cell_μB": 0.45, "wavenumbers_cm-1": "62 79 94 112 132 155 194 206 213 226 252 256 298 326 336 401 444 464 557 568 585", "to_the_nearest_spectators_Å": ["F7–H(l) 1.93", "F5–H(l) 2.12", "F4–H(l) 2.29"], "structure_Å": "Rh1 0.00 0.00 3.17; F2 1.30 -0.90 1.94; F3 -0.13 -1.50 4.32; F4 1.49 0.69 4.13; F5 -1.53 -0.67 2.00; F6 -1.22 0.94 4.27; F7 0.20 1.51 1.90; Rh(s) 1.21 -0.98 -0.14; Rh(s) -1.51 -0.97 -0.12; Rh(s) -0.15 1.38 -0.17; H(l) -0.80 3.11 2.30; H(l) -3.02 -2.15 2.29; H(l) 3.28 -0.13 2.97"}, "notes_on_the_results": {"doubts": ["RhF6* has a moment, but r²SCAN+rVV10 would make the whole slab a magnet. So that method ran without spin, and its energy includes rev-vdW-DF2's change with spin, of -0.01 eV.", "RhF6* on the clean face has a moment, but r²SCAN+rVV10 would make the whole slab a magnet. So that method ran without spin, and its energy includes rev-vdW-DF2's change with spin, of -0.07 eV."]}, "run_times": ["a search for a fragment's layers with the learned potential PET-MAD (141 atoms): 3,380 s on 16 vCPUs (AMD EPYC).", "anneals by molecular dynamics, and relaxations with a learned potential, and not DFT (99 atoms): 88 s on one shared H100.", "relaxations with a learned potential, and not DFT, 2 runs (99 to 106 atoms): 2 s each on one shared H100.", "rev-vdW-DF2 relaxation of a slab in our DFT code, 9 runs (99 to 106 atoms): 61 to 851 s each on 16 vCPUs (AMD EPYC, Intel Xeon).", "rev-vdW-DF2 single point on a slab in our DFT code, with a search for lower electronic states, 3 runs (99 to 106 atoms): 55 to 365 s each on 16 vCPUs (AMD EPYC, Intel Xeon).", "a search for a fragment's poses with the learned potential PET-MAD (71 atoms): 843 s on 16 vCPUs (AMD EPYC).", "a search for a fragment's poses among spectators with the learned potential PET-MAD (106 atoms): 407 s on 16 vCPUs (AMD EPYC).", "r²SCAN+rVV10 single point on a slab in our DFT code, with a search for lower electronic states, 2 runs (99 to 106 atoms): 128 to 229 s each on 16 vCPUs (AMD EPYC, Intel Xeon).", "optB88-vdW single point on a slab in our DFT code, with a search for lower electronic states (99 atoms): 58 s on 16 vCPUs (AMD EPYC).", "RPBE single point on a slab in our DFT code, with a search for lower electronic states (99 atoms): 36 s on 16 vCPUs (AMD EPYC).", "rev-vdW-DF2 single point on a slab in our DFT code, with a search for lower electronic states (106 atoms): 299 s on 32 vCPUs (Intel Xeon).", "rev-vdW-DF2 force constants of an adsorbate by finite differences in our DFT code, 2 runs (106 atoms): 945 to 1,295 s each on 16 vCPUs (Intel Xeon).", "optB88-vdW single point on a slab in our DFT code, with a search for lower electronic states (106 atoms): 178 s on 32 vCPUs (AMD EPYC).", "RPBE single point on a slab in our DFT code, with a search for lower electronic states (106 atoms): 119 s on 32 vCPUs (AMD EPYC)."]}